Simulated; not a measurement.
{"formula": "Au7Zn2Ga2", "space_group": "Imm2", "property": "Bader charges", "method": {"name": "r²SCAN, with Bader's analysis of the density", "program": "our DFT code", "known_error": "In our tests on over 100 crystals, our DFT code's and VASP's mean charges of an element differed by 0.01 e in the median, and by about 0.3 e at most, in perchlorates, where our DFT code's match a calculation with all the electrons."}, "notes": ["Sites are numbered by element in the order of the structure's list, and are given only where an element's atoms differ by 0.05 e or more.", "A Bader charge is not an oxidation state: in a salt it's usually smaller, and in an alloy it also counts how the atoms share the space.", "Our own script averages the atoms' charges, and gives any maximum of the density on a bond between two like atoms of a non-metal or metalloid to those atoms.", "Electrons between the atoms, as in an electride, count as an atom's unless the density has a maximum there.", "The values leave out spin–orbit coupling."], "values": {"mean_charges_e": {"Au": -0.39, "Zn": 0.64, "Ga": 0.71}, "charges_of_unlike_sites_e": {"Au1": -0.32, "Au2": -0.32, "Au3": -0.4, "Au4": -0.47, "Zn1": 0.58, "Zn2": 0.7}, "mean_basin_volumes_Å3": {"Au": 19.7, "Zn": 11.3, "Ga": 12.2}}, "structure": {"cell": {"a": 4.257, "b": 12.416, "c": 7.011}, "sites": [["Au", "2a", 0, 0, 0], ["Au", "4d", 0, 0.1391, 0.3291], ["Au", "4d", 0, 0.3399, 0.5437], ["Au", "4d", 0, 0.3642, 0.1151], ["Zn", "2a", 0, 0, 0.6223], ["Zn", "2b", 0, 0.5, 0.8056], ["Ga", "4d", 0, 0.1954, 0.8284]], "relaxed_in": "r²SCAN", "starting_structure": "a calculated one from the Alexandria database"}, "ground_state": {"method": "r²SCAN", "program": "our DFT code", "energy_above_hull_meV_per_atom": 61, "magnetic_order": "none"}, "run_times": {"this_property": ["Our DFT code, r²SCAN single point with Bader charges (11 atoms, 480 k-points): 72 s on 4 vCPUs (Intel Xeon)."]}}